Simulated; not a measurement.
{"formula": "Sc2Sn", "space_group": "P6_3/mmc", "property": "Bader charges", "method": {"name": "r²SCAN, with Bader's analysis of the density", "program": "our DFT code", "known_error": "In our tests on over 100 crystals, our DFT code's and VASP's mean charges of an element differed by 0.01 e in the median, and by about 0.3 e at most, in perchlorates, where our DFT code's match a calculation with all the electrons."}, "notes": ["Sites are numbered by element in the order of the structure's list, and are given only where an element's atoms differ by 0.05 e or more.", "A Bader charge is not an oxidation state: in a salt it's usually smaller, and in an alloy it also counts how the atoms share the space.", "Our own script averages the atoms' charges, and gives any maximum of the density on a bond between two like atoms of a non-metal or metalloid to those atoms.", "Electrons between the atoms, as in an electride, count as an atom's unless the density has a maximum there.", "The values leave out spin–orbit coupling.", "The remaining notes are on the crystal's structure and ground state.", "r²SCAN can give a metal moments that are too large, or that the real one lacks, and can choose the wrong order."], "values": {"mean_charges_e": {"Sc": 1.16, "Sn": -2.32}, "charges_of_unlike_sites_e": {"Sc1": 1.11, "Sc2": 1.21}, "mean_basin_volumes_Å3": {"Sc": 14.5, "Sn": 39.1}}, "structure": {"cell": {"a": 5.037, "c": 6.188}, "sites": [["Sc", "2a", 0, 0, 0], ["Sc", "2c", "1/3", "2/3", 0.25], ["Sn", "2d", "1/3", "2/3", 0.75]], "relaxed_in": "r²SCAN", "starting_structure": "a calculated one from the Alexandria database"}, "ground_state": {"method": "r²SCAN", "program": "our DFT code", "energy_above_hull_meV_per_atom": 32, "magnetic_order": "ferromagnetic"}, "run_times": {"this_property": ["Our DFT code, r²SCAN single point with Bader charges (6 atoms, 800 k-points, spin-polarised): 57 s on 4 vCPUs (Intel Xeon)."]}}